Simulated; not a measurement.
{"formula": "C12H14Cu3N16O6", "space_group": "P-1", "property": "magnetic ordering temperature, exchange couplings and magnons", "method": {"name": "r²SCAN+rVV10 fit to collinear orders' energies, with a classical Monte Carlo", "program": "The DFT code and UppASD 6.0.2", "known_error": "Our tests had too few crystals with such spins to give its error."}, "notes": ["These values belong to the calculated collinear order, which may well not be the real one, and another order would have others.", "The couplings are from the energies of collinear orders, with the relaxed crystal held. 16 runs were made, in cells of up to 102 atoms. The k-meshes have 18 to 45 points.", "This fit gave KCuF₃ five times its measured temperature, so with spins on Cu its temperatures may be far too high.", "The Curie–Weiss temperature is much rougher than an ordering temperature, and can have the wrong sign where couplings compete.", "A coupling's neighbours are the number of such pairs that an atom of its first site has, on average.", "With the same couplings, quantum spins S would have mean-field and Curie–Weiss temperatures (S + 1)/S times as large as these classical ones.", "An element's sites are numbered as they come in the structure.", "The remaining notes are on the crystal's structure and ground state.", "r²SCAN makes azides too stable beside N₂. So an azide can seem stable though the real one would release energy by giving off N₂.", "Without a U, the gap in r²SCAN+rVV10 of a compound with moments on an open d shell can be several times too narrow.", "r²SCAN+rVV10 can choose the wrong magnetic order, or give one to a crystal that really has none."], "caution": "Some of these results are doubtful; see the notes after them.", "structure": {"cell": {"a": 6.019, "b": 9.896, "c": 10.585, "alpha": 111.99, "beta": 101.89, "gamma": 105.39}, "sites": [["Cu", "1a", 0, 0, 0], ["Cu", "2i", 0.2574, 0.5146, 0.502], ["C", "2i", 0.0459, 0.9436, 0.736], ["C", "2i", 0.1171, 0.9652, 0.2473], ["C", "2i", 0.2051, 0.9162, 0.3467], ["C", "2i", 0.3193, 0.8499, 0.1042], ["C", "2i", 0.4027, 0.7968, 0.2033], ["C", "2i", 0.4516, 0.3042, 0.8241], ["O", "2i", 0.0906, 0.8968, 0.6217], ["O", "2i", 0.1307, 0.9226, 0.8454], ["O", "2i", 0.4104, 0.7627, 0.5616], ["N", "2i", 0.0654, 0.5442, 0.6385], ["N", "2i", 0.0846, 0.521, 0.7438], ["N", "2i", 0.103, 0.5035, 0.846], ["N", "2i", 0.1751, 0.9309, 0.1268], ["N", "2i", 0.3155, 0.2726, 0.1218], ["N", "2i", 0.345, 0.8317, 0.324], ["N", "2i", 0.3725, 0.3661, 0.2396], ["N", "2i", 0.4419, 0.4693, 0.3616], ["H", "2i", 0.1599, 0.9446, 0.4451], ["H", "2i", 0.2974, 0.811, 0.597], ["H", "2i", 0.3233, 0.2807, 0.7221], ["H", "2i", 0.367, 0.8265, 0.007], ["H", "2i", 0.3549, 0.2891, 0.8972], ["H", "2i", 0.4113, 0.7782, 0.4751], ["H", "2i", 0.4236, 0.5723, 0.1231]], "relaxed_in": "r²SCAN+rVV10", "starting_structure": "a measured one from the Crystallography Open Database"}, "values": {"curie_temperature_K": 11, "mean_field_temperature_K": 64, "curie_weiss_temperature_K": 53, "model_keeps_the_order": true, "magnon_bandwidth_meV": 79, "mean_spins_with_what_they_induce_μB": {"Cu1": 1.0, "Cu2": 1.0}, "chief_couplings": [{"pair": "Cu2–Cu2", "distance_Å": 3.02, "neighbours": 1, "J_meV": 10.0}, {"pair": "Cu2–Cu2", "distance_Å": 3.02, "neighbours": 1, "J_meV": 8.5}, {"pair": "Cu2–Cu2", "distance_Å": 6.02, "neighbours": 2, "J_meV": -1.3}, {"pair": "Cu1–Cu2", "distance_Å": 5.36, "neighbours": 2, "J_meV": 2.0}, {"pair": "Cu1–Cu2", "distance_Å": 5.55, "neighbours": 2, "J_meV": 0.17}]}, "ground_state": {"method": "r²SCAN+rVV10", "program": "dft", "energy_above_hull_meV_per_atom": 316, "magnetic_order": "ferromagnetic", "kind_of_order_is_decided_in_this_method": false}, "notes_on_the_results": {"notes": ["They are fitted to E = −Σ J e·e over pairs of unit vectors, so a positive J favours parallel spins. There are 8 couplings, out to 8.6 Å, which take in those of longer bonds. Of the couplings, 3 are too small to tell from none, and taken as none. The fit has no separate term for one bond within that reach, at 7.36 Å, so its coupling is either missing or taken in by others. The fit misses the energies by 0.04 meV per spin, where those energies span 15 meV per spin.", "All of one atom's couplings add up to: Cu1 +4.36, Cu2 +18.2 meV.", "In the model this order is stable against every small turn, so no spiral, canting or other order lies lower.", "In one direction its order has next to no stiffness, since its layers or chains are hardly coupled or since couplings cancel, and a lone layer or chain of such spins never quite orders. So the Monte Carlo's figure is only an estimate: the temperature at which the order spreads across the finite sample that was simulated, or across one of its layers. Whether and where the real crystal orders would depend on its anisotropy and on quantum fluctuations, which are left out.", "The magnons are from linear spin-wave theory without anisotropy, and some spins twist almost freely, at least in one direction, so no stiffness is given for the long waves.", "The remaining notes are on the crystal's structure and ground state.", "Its volume ends 6% smaller than in the measured structure from which it began. The calculation leaves out thermal and zero-point expansion.", "The magnetic order is undecided, since the lowest states are too close to rank with confidence."]}, "run_times": {"this_property": ["r²SCAN+rVV10 single point, 16 runs (spin-polarised): from 22 s (51 atoms, 45 k-points) to 82 s (102 atoms, 3×3×3 k-mesh) on 16 vCPUs (AMD EPYC), summing to 11 min.", "UppASD, classical Heisenberg Monte Carlo temperature scan with the model's ground state and spin waves (3 spins and 8 couplings per cell, supercells of some thousands of spins): 31 s on 16 vCPUs (AMD EPYC).", "Together these used 3.2 vCPU-hours."]}}